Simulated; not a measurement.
{"formula": "Li4MnTiO6", "space_group": "C2", "property": "relaxed structure and formation energy", "method": {"name": "r²SCAN+U (U = 1.7 eV on Mn and 1.4 eV on Ti)", "program": "dft", "known_error": "On oxides and halides with a U in our tests, it missed measured formation enthalpies by 0.03 eV per atom and volumes by 1% on average. Its competing phases and elements may have used any of our builds. Put on one zero, their energies agreed within 0.13 meV per atom in nine of ten, but about one magnetic run in fifty ended in another state."}, "notes": ["A learned potential took the relaxation's first steps, and DFT finished it. No distortion of lower symmetry was looked for, except any that an order of spins or orbitals brings, so the crystal may be unstable against one.", "The hull is built from a list of measured and predicted phases of these elements, in the same method. Most of those were relaxed by a learned potential and then loosely by DFT, which in a few left the potential's cell as it was.", "The energies of the metals with a U, and of O₂, F₂ and Cl₂, each have a shift that is fitted to measured formation enthalpies.", "A label such as Li1 counts that element's sites, in the structure's order.", "The formation energy is relative to bcc Li, Mn's fitted energy, Ti's fitted energy and O₂'s fitted energy.", "Our list of phases has no other structure of this formula, so none was compared.", "In our tests on oxides, the gap in r²SCAN with a U missed measured ones by 0.5 eV on average, and was about as often too wide as too narrow.", "r²SCAN+U can choose the wrong magnetic order, or give one to a crystal that really has none."], "caution": "Some of these results are doubtful; see the notes after them.", "values": {"formation_energy_eV_per_atom": -2.531, "energy_above_hull_meV_per_atom": 6, "band_gap_eV": 2.89, "gap_is_direct": false, "least_direct_gap_eV": 3.07, "density_g_per_cm3": 3.67, "volume_Å3_per_atom": 8.54, "magnetic_order": "ferromagnetic", "kind_of_order_is_decided_in_this_method": false, "net_moment_μB_per_formula_unit": 3.0, "dimensions_of_bonding": 3, "is_polar": true, "nearest_neighbours_Å": {"Mn–O": 1.9, "Ti–O": 1.95, "Li–O": 2.01}, "neighbours": {"Li1, Li2 and Li3": "6 O at 2.01 to 2.26 Å [LiO₆ octahedron, uneven bonds, angles 81 to 100°]", "Li4": "6 O (4 at 2.08 and 2 at 2.09 Å) [LiO₆ octahedron, angles 83 to 96°]", "Mn": "6 O (2 at 1.90, 2 at 1.91 and 2 at 1.92 Å) [MnO₆ octahedron, angles 85 to 93°]", "Ti": "6 O (2 at 1.95, 2 at 1.96 and 2 at 1.97 Å) [TiO₆ octahedron, angles 82 to 93°]", "O1, O2 and O3": "1 Mn at 1.90 to 1.92 Å, 1 Ti at 1.95 to 1.97 Å and 4 Li at 2.01 to 2.26 Å"}, "shortest_distances_of_other_pairs_Å": {"Li–Li": 2.77, "Li–Mn": 2.86, "Mn–Ti": 2.88, "Li–Ti": 2.88}, "lowest_mixture_of_other_formulas": [{"formula": "Li2MnO3", "space_group": "C2/m", "share_of_atoms": 0.5, "formation_energy_eV_per_atom": -2.198, "structure_is_from": "the Materials Project"}, {"formula": "Li2TiO3", "space_group": "C2/c", "share_of_atoms": 0.5, "formation_energy_eV_per_atom": -2.877, "structure_is_from": "the Materials Project"}], "energy_above_that_mixture_meV_per_atom": 6}, "structure": {"cell": {"a": 4.992, "b": 8.638, "c": 5.04, "beta": 109.43}, "sites": [["Li", "2a", 0, 0, 0], ["Li", "2a", 0, 0.321, 0], ["Li", "2a", 0, 0.6464, 0], ["Li", "2b", 0, 0.1584, 0.5], ["Mn", "2b", 0, 0.4907, 0.5], ["Ti", "2b", 0, 0.825, 0.5], ["O", "4c", 0.2193, 0.6544, 0.7297], ["O", "4c", 0.2405, 0.4815, 0.2749], ["O", "4c", 0.2483, 0.3387, 0.7261]], "relaxed_in": "r²SCAN+U (U = 1.7 eV on Mn and 1.4 eV on Ti)", "before_relaxation": {"source": "a calculated one from the Open Quantum Materials Database", "space_group": "C2", "cell": {"a": 5.003, "b": 8.646, "c": 5.039, "beta": 109.61}, "sites": [["Li", "2a", 0, 0, 0], ["Li", "2a", 0, 0.3197, 0], ["Li", "2a", 0, 0.6535, 0], ["Li", "2b", 0, 0.1585, 0.5], ["Mn", "2b", 0, 0.491, 0.5], ["Ti", "2b", 0, 0.8253, 0.5], ["O", "4c", 0.2233, 0.655, 0.7326], ["O", "4c", 0.2406, 0.483, 0.2719], ["O", "4c", 0.2495, 0.3372, 0.7302]]}}, "notes_on_the_results": {"notes": ["Another state ties with parallel spins, which are shown by convention.", "Through their 6 O, Li1 to Li3 each share edges with 8 Li, 2 Mn and 2 Ti, and corners with 2 Li (Li–O–Li 171 to 172°), 2 Mn and 2 Ti. Through its 6 O, Li4 shares edges with 6 Li, 3 Mn and 3 Ti, and corners with 6 Li (Li–O–Li 171 to 172°). Through its 6 O, Mn shares edges with 9 Li and 3 Ti, and corners with 6 Li. Through its 6 O, Ti shares edges with 9 Li and 3 Mn, and corners with 6 Li.", "The relaxed crystal is itself among the listed phases, one from OQMD.", "The magnetic order is undecided, since the lowest states are too close to rank with confidence.", "The gap depends on the order: in r²SCAN+U and on the same k-points, another state, with opposed spins and no net moment, has a gap that is 0.23 eV wider.", "Occupations of the d shells' natural orbitals, out of 1 for each spin, with U = 1.7 eV on Mn and 1.4 eV on Ti: Mn, majority 1.00 × 2, 0.99, 0.49 × 2 and minority 0.33 × 2, 0.13 × 3; Ti, 0.30 × 2, 0.17 × 2, 0.16 in both spins.", "The band gap is indirect, from a point near k = (0.16, 1, −0.11) to a point near k = (0.24, 1, 0.32). Both edges of the gap belong to the majority spin. The least direct gap within one spin lies at a point near k = (0.26, 1, −0.27). Here k is in the reciprocal axes of the conventional cell."]}, "run_times": {"relaxation_and_ground_state": ["The learned potential PET-OMat, first guess at the structure, which DFT may not use (12 atoms): 11 s on 4 vCPUs (AMD EPYC).", "r²SCAN+U single point, 7 runs: from 11 s (12 atoms, 63 k-points, spin-polarised, light settings) to 32 s (24 atoms, 32 k-points, spin-polarised, light settings) on 4 vCPUs (Intel Xeon), summing to 2.3 min.", "r²SCAN+U single point, 6 runs (spin-polarised): from 12 s (12 atoms, 8×8×8 k-mesh) to 42 s (24 atoms, 256 k-points) on 16 vCPUs (Intel Xeon), summing to 2.1 min.", "r²SCAN+U relaxation (12 atoms, 100 k-points, spin-polarised, 5 steps): 16 s on 16 vCPUs (Intel Xeon).", "r²SCAN+U single point with band energies, 3 runs (12 atoms, 8×8×8 k-mesh, spin-polarised): from 21 s (bands at 39 k-points) to 36 s (bands at 194 k-points) on 16 vCPUs (Intel Xeon), summing to 81 s.", "Together these used 70 vCPU-minutes."]}}